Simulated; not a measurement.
{"formula": "Cr2Ni5Ir2", "space_group": "P-1", "property": "altermagnetism and spin splitting", "method": {"name": "r²SCAN", "program": "dft", "known_error": "Its classing of a given order agreed with a second analysis for all 137 antiferromagnets in our tests, so it is as sure as the calculated order and structure."}, "notes": ["In the calculated order, spins are opposed in all of the Cr–Cr pairs at 2.61 Å and in none at 3.59 Å. The real crystal's pattern can be another.", "The values leave out spin–orbit coupling.", "The remaining notes are on the crystal's structure and ground state.", "r²SCAN puts the magnetic metals Cr, Fe and Co too low in energy beside many of their compounds, so one that has been made can seem unstable, most of all where that element is among its competing phases.", "r²SCAN can give a metal moments that are too large, or that the real one lacks, and can choose the wrong order."], "structure": {"cell": {"a": 4.419, "b": 4.447, "c": 5.726, "alpha": 82.79, "beta": 75.22, "gamma": 80.52}, "sites": [["Cr", "2i", 0.4412, 0.887, 0.2265], ["Ni", "1a", 0, 0, 0], ["Ni", "2i", 0.1071, 0.2265, 0.5522], ["Ni", "2i", 0.214, 0.4443, 0.1113], ["Ir", "2i", 0.3282, 0.672, 0.678]], "relaxed_in": "r²SCAN", "starting_structure": "a calculated one from the Alexandria database"}, "values": {"is_altermagnet": false, "largest_spin_moment_within_a_sphere_μB": 2.45}, "ground_state": {"method": "r²SCAN", "program": "dft", "energy_above_hull_meV_per_atom": 93, "magnetic_order": "antiferromagnetic"}, "notes_on_the_results": {"notes": ["It isn't an altermagnet, since a translation takes one spin's atoms to the other's, which makes the two spins' bands the same at every k-point. None of the orders that were searched is one."]}}